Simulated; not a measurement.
{"formula": "LaGaSi", "space_group": "I4_1md", "property": "optical response and colour of a metal", "method": {"name": "r²SCAN", "program": "dft", "known_error": "In our tests on 21 metals, its reflectance near 633 nm missed the measured one by 4 percentage points in the median, but by 19 to 28 in copper, TiN and AuAl₂, and in an earlier test by 38 in VN."}, "notes": ["The spectrum is that of independent particles, without local fields or spin–orbit coupling. The free electrons' damping isn't calculated, but taken as 0.1 eV. The transitions between bands are smeared by 0.1 eV, and their lifetimes, which would smooth peaks and dips, are left out.", "A reflectance is a flat surface's at normal incidence, and the colour is that of its mirror reflection in daylight. They and ε are means over polarisations. The film is free-standing and has that mean ε, and the sunlight is AM1.5G. The sphere is far smaller than the wavelength, and a value for a range is a mean over photon energy. The dip is the lowest clear local minimum from 390 to 750 nm, and its place is only rough.", "r²SCAN misplaces the f levels of La, so the transitions from or to them are unreliable.", "The lowest plasmon is taken as the first energy at which ε₁ rises through zero with an ε₂ under 2, or under 5 if that zero is sharp. The strongest peak of energy loss can lie far higher. Over 8 eV ε₁ often grazes zero, so the plasmon can be many eV wide, and another zero could have counted. Its energy hasn't been tested against measurement."], "values": {"unscreened_plasma_energy_of_free_electrons_eV": 2.47, "least_unscreened_plasma_energy_over_polarisations_eV": 2.38, "polarisation_of_plasmon_and_onset": "none, as they are those of the mean ε", "lowest_plasmon_eV": 13.99, "interband_onset_eV": null, "reflectance_percent": {"450 nm": 45, "550 nm": 45, "633 nm": 51, "650 nm": 52}, "permittivity_at_633_nm": {"ε1": 0.0, "ε2": 16}, "dip_in_reflectance": {"wavelength_nm": 480, "reflectance_percent": 42}, "interband_ε2": {"0.5 eV": 57, "0.75 eV": 41, "1 eV": 31, "1.25 eV": 27, "1.5 eV": 24, "2 eV": 15, "3 eV": 15, "5 eV": 9.2}, "colour_CIELAB": {"L*": 73, "a*": 5, "b*": 2, "C*": 5}, "sunlight_absorbed_by_an_opaque_piece_percent": 46, "daylight_through_a_10_nm_film_percent": 31, "width_of_hyperbolic_range_eV": 0.0, "absorption_of_a_small_sphere_in_water_um2_per_um3": {"400 to 700 nm": 15, "700 to 1350 nm": 5.6}, "mean_interband_ε2_from_800_to_2500_nm": 35}, "structure": {"cell": {"a": 4.33, "c": 14.36}, "sites": [["La", "4a", 0, 0, 0], ["Ga", "4a", 0, 0, 0.417], ["Si", "4a", 0, 0, 0.5842]], "relaxed_in": "r²SCAN", "starting_structure": "a calculated one from the Materials Project"}, "ground_state": {"method": "r²SCAN", "program": "dft", "energy_above_hull_meV_per_atom": 0, "magnetic_order": "none"}, "notes_on_the_results": {"notes": ["The free electrons' plasma energy is 2.47 eV (2.5 across c and 2.4 along c). The mean ε₁ first rises through zero at 0.91 eV, but with an ε₂ of 34 that is too damped to count as a plasmon. The lowest zero that is sharp, or has little loss, is the plasmon at 13.99 eV.", "The mean ε₂ of the transitions between bands is already over 1 at 0.3 eV, the lowest energy that is looked at, so no onset is given. A clear window, in which it stays under 1 just above the plasmon, is looked for only where the plasmon lies under 5 eV.", "At 633 nm, by axis, ε is −2.7 + 15i across c and 5.4 + 18i along c. Depending on the polarisation, it reflects 53% across c and 47% along c, a contrast of 6 points.", "The absorption of a small sphere of it in water has no strong, clear peak between 0.5 and 5 eV, but rises to 54 μm² per μm³ by 5 eV. The sphere's plasmon needs ε₁ near −3.5 and a small ε₂.", "From 2.78 eV to 3.47 eV, ε₁ is negative for one polarisation and positive for another, and that is the widest of several such stretches. But to count as hyperbolic it has to be larger in size than ε₂ in both, and no such range is 0.05 eV wide. Within that stretch it comes nearest at 3.00 eV, where ε is 5.1 + 14i across c and −1.8 + 17i along c."]}, "run_times": {"this_property": ["r²SCAN single point with independent-particle optics (6 atoms, 512 k-points, 92 bands, k·p interpolation between the k-points): 58 s on 4 vCPUs (AMD EPYC)."]}}